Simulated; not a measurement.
{"formula": "K2CeErSe4", "space_group": "P2/m", "property": "band gap", "method": {"name": "HSE06, without phonons or spin–orbit coupling", "program": "our DFT code", "known_error": "We have no test on such magnets, and in our tests on 44 magnetic insulators of 3d metals HSE06 missed the measured gap by 0.7 eV on average."}, "notes": ["The least direct gap is taken within one spin.", "Real 4f levels can lie within the gap, and absorb light below it.", "Coordinates of k are in the reciprocal axes of the conventional cell.", "The remaining notes are on the crystal's structure and ground state.", "Er is calculated as trivalent, with its 4f electrons held in the core, so their moment and levels are left out. Its PAW file is pslibrary's, regenerated with an added f projector that was set by agreement with VASP.", "r²SCAN leaves the 4f electron of trivalent Ce at the Fermi level, which can make an insulator a metal. A partly filled 4f shell has several states in r²SCAN, and a calculation can end in one that is up to 0.1 eV per atom above the lowest.", "r²SCAN+rVV10 can choose the wrong magnetic order, or give one to a crystal that really has none."], "caution": "The crystal's structure or ground state is in some doubt; see the notes after the results.", "values": {"band_gap_eV": 2.78, "gap_type": "between opposite spins", "valence_top_at": "Γ", "conduction_bottom_at": "zone-boundary point k = (0.5, 0.5, −0.5)", "least_direct_gap_eV": 2.81, "least_direct_gap_at": "Γ"}, "structure": {"cell": {"a": 7.366, "b": 4.246, "c": 7.933, "beta": 107.95}, "sites": [["K", "1a", 0, 0, 0], ["K", "1e", 0.5, 0.5, 0], ["Ce", "1f", 0, 0.5, 0.5], ["Er", "1g", 0.5, 0, 0.5], ["Se", "2m", 0.2488, 0, 0.7119], ["Se", "2n", 0.2747, 0.5, 0.2929]], "relaxed_in": "r²SCAN+rVV10", "starting_structure": "a calculated one from the Alexandria database"}, "ground_state": {"method": "r²SCAN+rVV10", "program": "our DFT code", "energy_above_hull_meV_per_atom": 10, "band_gap_eV": 0.85, "magnetic_order_without_the_4f_moments_of_Er": "ferromagnetic", "kind_of_order_is_decided_in_this_method": false}, "notes_on_the_results": {"notes": ["The valence top is in the minority spin, and the conduction bottom in the other.", "The remaining notes are on the crystal's structure and ground state.", "The magnetic order is undecided, since the lowest states are too close to rank with confidence.", "The gap depends on the order: in r²SCAN+rVV10 and on the same k-points, another state, with opposed spins and no net moment, has a gap that is 0.08 eV wider."]}, "run_times": {"this_property": ["Our DFT code, HSE06 single point with band energies (8 atoms, 45 k-points, bands at 7 k-points, spin-polarised): 3.2 min on 16 vCPUs (AMD EPYC)."]}}